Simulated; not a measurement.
{"series": "Core levels after adsorption of compounds of W on bare AlN(10-10)", "what_changes": "the ligands", "about": "These values are gathered from the members' own records, and the series may have further members that aren't given here. A pair of members is compared in the methods that have both. The methods disagree on it if two put it in opposite orders, each by more than any stated margin, and it's otherwise too close to tell if one is within that margin. Signs are counted likewise. A percentage is null where the mean size is within the margin. Agreement between methods doesn't show that they're right.", "quantities": [{"quantity": "shift from the substrate's own line, of a surface atom that the species has changed, in eV", "methods_and_checks": ["Plane-wave PAW DFT in VASP 6.6.1, as the difference of total energies with and without a core hole, corrected on a surface for the hole's periodic images. Each functional takes the same structure, which r²SCAN+rVV10 in our DFT code relaxed, mostly from a learned potential's proposal. Each element's binding energies are tied to one measured line, so the functionals' agreement on their size shows little, and it's their changes between members that test them. The runs have a frozen core, and on our test molecules r²SCAN's 2p shifts of Al, Si, P and S were on average 6 to 7% larger than all-electron PySCF's, by up to 0.6 eV, and some metals' were off by as large a share or more. A small shift whose initial- and final-state parts nearly cancel can be off by a larger one. A member with unlike atoms of an element gives the sort that its note names. Unless the quantity names an element, that atom can be of another element from one member to the next, as the one that binds comes first. Outside metals each face has its own zero, its vacuum level, so a change of binding energy between faces includes that of their potentials, and spectra wouldn't show it as it stands. Members can differ in their site and coverage, and their own records have the known errors."], "members": [{"member": "WF6", "note": "2p3/2 of surface Al bonded to 3 N, and to F of the species; the mean of 2 at 0.87 and 1 at 1.71 in r²SCAN; its own record has a doubt; its sort is unchecked against measurements", "r²SCAN": 1.15, "HSE06": 1.21, "PBEsol": 1.08}, {"member": "W(CO)6", "note": "2p3/2 of surface Al bonded to 3 N, and to O of the species; the mean of 1 at 0.06 and 3 at 1.33 in r²SCAN; its sort is unchecked against measurements", "r²SCAN": 1.01, "HSE06": 1.04, "PBEsol": 0.96}], "agreement": {"margin": 0.1, "all methods": {"on_each_member's_sign": {"agree": 2, "disagree": 0}, "on_each_pair's_order": {"agree": 1, "disagree": 0}}, "HSE06 against r²SCAN": {"on_each_member's_sign": {"agree": 2, "disagree": 0}, "on_each_pair's_order": {"agree": 1, "disagree": 0}, "mean_difference": 0.045, "mean_absolute_difference_as_percent_of_the_mean_size": 4.2, "mean_absolute_difference_in_changes_between_members_as_percent_of_their_mean_size": 21.4}, "PBEsol against r²SCAN": {"on_each_member's_sign": {"agree": 2, "disagree": 0}, "on_each_pair's_order": {"agree": 1, "disagree": 0}, "mean_difference": -0.06, "mean_absolute_difference_as_percent_of_the_mean_size": 5.6, "mean_absolute_difference_in_changes_between_members_as_percent_of_their_mean_size": 14.3}}}]}